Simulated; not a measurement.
{"formula": "SnAs4Te7", "space_group": "P-3m1", "property": "electric field gradients and quadrupole couplings", "method": {"name": "r²SCAN+rVV10", "program": "dft", "known_error": "In our tests on 74 crystals, 83 quadrupole couplings of various elements lay typically 10% from the measured ones, and within 25% four times in five, though small ones can be far off."}, "notes": ["The gradients are for atoms at rest. Vzz is the tensor's principal value of largest size. A coupling is the size of eQVzz/h, for the isotope's tabulated quadrupole moment Q (Stone, IAEA, INDC(NDS)-0833, 2021). A site's number counts its element's sites in the structure's order.", "Spin–orbit coupling is left out, which can move the gradients at and beside Sn and Te. In our tests it moved some heavy elements' by next to nothing, and Bi's in Bi₂Se₃ by over half.", "The remaining notes are on the crystal's structure and ground state.", "With spin–orbit coupling a gap in r²SCAN+rVV10 is usually too narrow, so it needn't be nearer the real one than the gap without."], "caution": "The crystal's structure or ground state is in some doubt; see the notes after the results.", "structure": {"cell": {"a": 4.117, "c": 23.395}, "sites": [["Sn", "1a", 0, 0, 0], ["As", "2d", "1/3", "2/3", 0.1635], ["As", "2d", "1/3", "2/3", 0.4225], ["Te", "1b", 0, 0, 0.5], ["Te", "2c", 0, 0, 0.229], ["Te", "2d", "1/3", "2/3", 0.6445], ["Te", "2d", "1/3", "2/3", 0.9154]], "relaxed_in": "r²SCAN+rVV10", "starting_structure": "a calculated one from the Open Quantum Materials Database"}, "values": {"sites": {"Sn": {"Vzz_1e21_V_per_m2": 0.3, "asymmetry": 0.0}, "As1": {"Vzz_1e21_V_per_m2": 0.132, "asymmetry": 0.0, "Vzz_axis": "along c", "isotope": "75As", "quadrupole_coupling_size_MHz": 0.993, "highest_NQR_line_MHz": 0.496}, "As2": {"Vzz_1e21_V_per_m2": 0.5, "asymmetry": 0.0, "Vzz_axis": "along c", "isotope": "75As", "quadrupole_coupling_size_MHz": 3.8, "highest_NQR_line_MHz": 1.9}, "Te1": {"Vzz_1e21_V_per_m2": 6.2, "asymmetry": 0.0}, "Te2": {"Vzz_1e21_V_per_m2": -9.82, "asymmetry": 0.0}, "Te3": {"Vzz_1e21_V_per_m2": -8.7, "asymmetry": 0.0}, "Te4": {"Vzz_1e21_V_per_m2": 12.3, "asymmetry": 0.0}}}, "ground_state": {"method": "r²SCAN+rVV10", "program": "dft", "energy_above_hull_meV_per_atom": 27, "magnetic_order": "none"}, "notes_on_the_results": {"notes": ["By Löwdin's projections, As1's p orbital along the axis of Vzz holds 1.01 electrons, and the two across it 1.01 each on average; As2's p orbital along the axis of Vzz holds 1.00 electrons, and the two across it 1.01 each on average. These counts move charge from anions to cations, so they compare only between sites with like neighbours, and to about 0.03 electron. In our tests an imbalance of under 0.2 electron followed the gradient poorly.", "The remaining notes are on the crystal's structure and ground state.", "In r²SCAN+rVV10, a gap as narrow as this crystal's is often half the real one, or less."]}, "run_times": {"this_property": ["r²SCAN+rVV10 single point with electric field gradients (12 atoms, 144 k-points): 22 s on 4 vCPUs (AMD EPYC).", "r²SCAN+rVV10 single point (12 atoms, 144 k-points): 30 s on 4 vCPUs (AMD EPYC).", "Together these used 3.5 vCPU-minutes."]}}